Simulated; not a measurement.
{"formula": "Sc6C3Se2", "space_group": "C2/m", "property": "relaxed structure and formation energy", "method": {"name": "r²SCAN", "program": "dft", "known_error": "On alloys and other crystals with few anions or none in our tests, it missed measured formation enthalpies by 0.05 eV per atom and volumes by 1.5% on average. Its competing phases and elements may have used one too. Put on one zero, their energies agreed within 0.13 meV per atom in nine of ten, but about one magnetic run in fifty ended in another state."}, "notes": ["A learned potential took the relaxation's first steps, and DFT finished it. No distortion of lower symmetry was looked for, except any that an order of spins or orbitals brings, so the crystal may be unstable against one.", "The hull is built from a list of measured and predicted phases of these elements, in the same method. Most of those were relaxed by a learned potential and then loosely by DFT, which in a few left the potential's cell as it was.", "In our tests the cohesive energies of 22 transition metals missed by 0.4 eV per atom on average, and a compound carries its elements' errors in proportion.", "The states at the Fermi level are averaged over about 0.1 eV.", "A label such as Sc1 counts that element's sites, in the structure's order.", "The formation energy is relative to hcp Sc (ferromagnetic in r²SCAN, unlike the real metal; the moments lower that metal by about 40 meV per Sc atom), graphite and trigonal Se.", "Our list of phases has no other structure of this formula, so none was compared."], "caution": "Some of these results are doubtful; see the notes after them.", "values": {"formation_energy_eV_per_atom": -1.18, "energy_above_hull_meV_per_atom": 0, "cohesive_energy_eV_per_atom": 5.91, "band_gap_eV": 0.0, "states_at_fermi_level_per_eV_per_atom": 0.36, "unenhanced_sommerfeld_coefficient_mJ_per_K2_per_mol_of_atoms": 0.85, "density_g_per_cm3": 4.06, "volume_Å3_per_atom": 17.26, "magnetic_order": "ferromagnetic", "kind_of_order_is_decided_in_this_method": false, "net_moment_μB_per_formula_unit": 0.97, "dimensions_of_bonding": 3, "is_polar": false, "nearest_neighbours_Å": {"Sc–C": 2.28, "Sc–Se": 2.73}, "neighbours": {"Sc1": "3 C (1 at 2.28 and 2 at 2.33 Å), 2 Se at 2.74 Å and 9 Sc at 3.10 to 3.49 Å", "Sc2": "3 C (1 at 2.29, 1 at 2.33 and 1 at 2.34 Å), 2 Se at 2.73 Å and 9 Sc (3 at 3.10, 4 at 3.41 and 2 at 3.49 Å)", "C1": "6 Sc (2 at 2.28 and 4 at 2.33 Å)", "C2": "6 Sc (2 at 2.29, 2 at 2.33 and 2 at 2.34 Å)", "Se": "6 Sc (4 at 2.73 and 2 at 2.74 Å)"}, "lowest_mixture_of_other_formulas": [{"formula": "Sc2CSe", "space_group": "P6_3/mmc", "share_of_atoms": 0.727, "formation_energy_eV_per_atom": -1.387, "structure_is_from": "OQMD"}, {"formula": "Sc2C", "space_group": "R-3m", "share_of_atoms": 0.273, "formation_energy_eV_per_atom": -0.579, "structure_is_by_analogy": true}], "energy_above_that_mixture_meV_per_atom": -14}, "structure": {"cell": {"a": 5.957, "b": 10.315, "c": 6.492, "beta": 107.88}, "sites": [["Sc", "4i", 0.2653, 0, 0.8104], ["Sc", "8j", 0.2291, 0.1691, 0.1946], ["C", "2a", 0, 0, 0], ["C", "4g", 0, 0.3321, 0], ["Se", "4h", 0, 0.1659, 0.5]], "relaxed_in": "r²SCAN", "before_relaxation": {"source": "a calculated one from the Alexandria database", "space_group": "C2/m", "cell": {"a": 5.962, "b": 10.324, "c": 6.54, "beta": 107.77}, "sites": [["Sc", "4i", 0.2652, 0, 0.8116], ["Sc", "8j", 0.2285, 0.1693, 0.1936], ["C", "2a", 0, 0, 0], ["C", "4g", 0, 0.332, 0], ["Se", "4h", 0, 0.1658, 0.5]]}}, "notes_on_the_results": {"notes": ["Through its 3 C and 2 Se, each Sc shares edges with 8 Sc, and corners with 9 Sc (Sc–C/Se–Sc 97 to 180°).", "The relaxed crystal is itself among the listed phases, one from Alexandria.", "The magnetic order is undecided, since a rougher run with opposed spins, which are slight within the atomic spheres, ended near or below parallel spins and wasn't followed up. DFT often gives a metal weak moments that the real one lacks, so this one's may not be real."]}, "run_times": {"relaxation_and_ground_state": ["The learned potential PET-MAD, first guess at the structure, which DFT may not use (11 atoms): 18 s on 4 vCPUs (AMD EPYC).", "r²SCAN single point, 9 runs (11 atoms): from 10 s (180 k-points, light settings) to 95 s (480 k-points, spin-polarised) on 4 vCPUs, summing to 4.8 min.", "r²SCAN single point, 3 runs (spin-polarised, light settings): from 6 s (11 atoms, 180 k-points) to 15 s (22 atoms, 96 k-points) on 16 vCPUs (AMD EPYC), summing to 32 s.", "r²SCAN relaxation, 2 runs (11 atoms, 192 k-points, 5 steps): 19 s and 33 s (spin-polarised) on 4 vCPUs (AMD EPYC 9R45).", "r²SCAN single point with band energies (11 atoms, 480 k-points, bands at 366 k-points, spin-polarised): 3.4 min on 4 vCPUs (Intel Xeon Platinum 8375C).", "Together these used 46 vCPU-minutes."]}}